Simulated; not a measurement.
{"formula": "Y6CmO12", "space_group": "R-3", "property": "effective masses", "method": {"name": "r²SCAN without spin–orbit coupling or phonons, as the bare bands' conductivity masses, averaged over each edge's carriers at 300 K", "program": "The DFT code and BoltzTraP2 26.3.1"}, "notes": ["A carrier's mass is the harmonic mean over directions.", "The distance to the next band is the least at one k-point, among the states within 0.1 eV of the edge.", "A density-of-states mass is that of one band with both spins which would hold as many carriers.", "The moments are held in their order, which a real crystal may have lost at 300 K. Another order, even of nearly the same energy, can halve or double a heavy mass.", "In reality an actinide's 5f bands are much changed by spin–orbit coupling and by correlation, which are left out, so the figures for any edge that is made of them are only a rough guide.", "Coordinates of k are in the reciprocal axes of the conventional cell.", "The remaining notes are on the crystal's structure and ground state.", "Nearly all the compounds of Cm from which the hull is built are copies of like elements' compounds, so a missing competing phase is likelier than usual.", "A partly filled 5f shell has several states in r²SCAN, and a calculation can end in one that is up to 0.1 eV per atom above the lowest, with another gap and another ranking of the magnetic orders.", "The ground state's moments on curium are the spins alone, without the orbital moments that spin–orbit coupling brings. The real moments on curium, and their order, may be quite different, or they may vanish.", "r²SCAN puts the filled 5f levels of curium too high and the empty ones too low, so the real gap may be much wider than r²SCAN's, as it was by 1.5 to 2 eV in our tests of three dioxides.", "r²SCAN can choose the wrong magnetic order, or give one to a crystal that really has none."], "caution": "Some of these results are doubtful; see the notes after them.", "structure": {"cell": {"a": 9.899, "c": 9.391}, "sites": [["Y", "18f", 0.0398, 0.2525, 0.642], ["Cm", "3a", 0, 0, 0], ["O", "18f", 0.0313, 0.2221, 0.3993], ["O", "18f", 0.0425, 0.1995, 0.8883]], "relaxed_in": "r²SCAN", "starting_structure": "a guess, made by putting other elements into another crystal's structure, with its cell estimated from like compounds, by learned potentials and a fit to DFT's volumes"}, "values": {"electron_mass_mₑ": 3.0, "electron_masses_by_direction_mₑ": {"in the ab plane": 2.7, "along c": 4.0}, "electron_density_of_states_mass_mₑ": 3.9, "effective_density_of_conduction_states_at_300_K_per_cm3": 2e+20, "conduction_bottom_at": "zone-boundary point k = (0.5, 0.5, 0)", "distance_to_the_next_conduction_band_of_its_spin_eV": 0.0, "distance_to_the_conduction_bottom_of_the_other_spin_eV": 1.55, "hole_mass_mₑ": 4.9, "hole_masses_by_direction_mₑ": {"in the ab plane": 3.6, "along c": 16}, "hole_density_of_states_mass_mₑ": 10, "effective_density_of_valence_states_at_300_K_per_cm3": 7.9e+20, "valence_top_at": "near k = (0.42, −0.34, 0.68)", "distance_to_the_next_valence_band_of_its_spin_eV": 0.0, "distance_to_the_valence_top_of_the_other_spin_eV": 0.04}, "ground_state": {"method": "r²SCAN", "program": "dft", "energy_above_hull_meV_per_atom": 14, "magnetic_order": "ferromagnetic"}, "notes_on_the_results": {"notes": ["The gap of these bands, 0.97 eV, is well under HSE06's, 1.83, so their edges may be other states than the real ones, or have other shapes."], "on_the_method": {"known_error": "We have no test on magnets or on bands as narrow as its electrons' and holes', whose masses depend strongly on the functional, and whose real carriers often hop as small polarons."}}, "run_times": {"this_property": ["r²SCAN single point with band energies, 6 runs (19 atoms, 192 k-points, spin-polarised): from 22 s (bands at 1 k-point) to 1.8 min (bands at 320 k-points) on 16 vCPUs (Intel Xeon), summing to 7.1 min.", "BoltzTraP2, band interpolation and Boltzmann transport (19 atoms, 14 bands, 554 irreducible k-points): 9 s on 4 vCPUs (Intel Xeon).", "Together these used 1.9 vCPU-hours."]}}